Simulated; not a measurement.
{"formula": "MgAg2ZnIn", "space_group": "P3m1", "property": "Bader charges", "method": {"name": "r²SCAN, with Bader's analysis of the density", "program": "our DFT code", "known_error": "In our tests on over 100 crystals, our DFT code's and VASP's mean charges of an element differed by 0.01 e in the median, and by about 0.3 e at most, in perchlorates, where our DFT code's match a calculation with all the electrons."}, "notes": ["Sites are numbered by element in the order of the structure's list, and are given only where an element's atoms differ by 0.05 e or more.", "A Bader charge is not an oxidation state: in a salt it's usually smaller, and in an alloy it also counts how the atoms share the space.", "Our own script averages the atoms' charges, and gives any maximum of the density on a bond between two like atoms of a non-metal or metalloid to those atoms.", "Electrons between the atoms, as in an electride, count as an atom's unless the density has a maximum there."], "structure": {"cell": {"a": 4.565, "c": 5.433}, "sites": [["Mg", "1a", 0, 0, 0], ["Ag", "1b", "1/3", "2/3", 0.1824], ["Ag", "1c", "2/3", "1/3", 0.9035], ["Zn", "1b", "1/3", "2/3", 0.6823], ["In", "1c", "2/3", "1/3", 0.4124]], "relaxed_in": "r²SCAN", "starting_structure": "a calculated one from the Alexandria database"}, "values": {"mean_charges_e": {"Mg": 1.55, "Ag": -0.92, "Zn": 0.03, "In": 0.26}, "charges_of_unlike_sites_e": {"Ag1": -0.85, "Ag2": -0.99}, "mean_basin_volumes_Å3": {"Mg": 6.9, "Ag": 24.3, "Zn": 18.9, "In": 23.8}}, "ground_state": {"method": "r²SCAN", "program": "our DFT code", "energy_above_hull_meV_per_atom": 46, "magnetic_order": "none"}, "run_times": {"this_property": ["Our DFT code, r²SCAN single point with Bader charges (5 atoms, 972 k-points): 22 s on 4 vCPUs (AMD EPYC)."]}}